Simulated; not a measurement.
{"formula": "Cd3ZnTe4", "space_group": "I-42m", "property": "band gap under pressure", "method": {"name": "r²SCAN+rVV10, from cells of slightly less and more volume with the shape and atoms relaxed, at 0 K", "program": "dft", "known_error": "In our tests of r²SCAN on nine mostly stiff crystals without moments, the gap's dE/d ln V was on average 1.0 eV from the measured one and its dE/dP 7 meV per GPa, though a soft crystal's error per GPa can be many times that."}, "notes": ["The slopes leave out spin–orbit coupling, which can change them.", "The remaining notes are on the crystal's structure and ground state.", "The gap in r²SCAN+rVV10 is typically 20 to 30% too narrow, by our tests.", "With spin–orbit coupling a gap in r²SCAN+rVV10 is usually too narrow, so it needn't be nearer the real one than the gap without."], "values": {"gap_slope_with_pressure_meV_per_GPa": 79.1, "gap_slope_with_log_volume_eV": -3.56, "least_direct_gap_slope_with_log_volume_eV": -3.56, "hydrostatic_bulk_modulus_GPa": 44.9}, "structure": {"cell": {"a": 6.41, "c": 12.792}, "sites": [["Cd", "2a", 0, 0, 0], ["Cd", "4d", 0, 0.5, 0.25], ["Zn", "2b", 0, 0, 0.5], ["Te", "8i", 0.2377, 0.2377, 0.3802]], "relaxed_in": "r²SCAN+rVV10", "starting_structure": "a calculated one from the Alexandria database"}, "ground_state": {"method": "r²SCAN+rVV10", "program": "dft", "energy_above_hull_meV_per_atom": 4, "band_gap_eV": 1.29, "band_gap_with_spin_orbit_eV": 1.03, "magnetic_order": "none"}, "notes_on_the_results": {"notes": ["With 2% less and more volume (steps of 0.02 in ln V), and the shape and atoms relaxed, the pressure changes by +0.94 and −0.86 GPa, which is a bulk modulus of 44.9 GPa. Each 1% of volume changes a by 0.33% and c by 0.33%.", "The r²SCAN+rVV10 gap changes by +71 meV when squeezed and by −71 meV when stretched, so dE/d ln V is −3.56 eV and dE/dP is 79.1 meV per GPa.", "The gap stays direct, so the least direct gap has nearly the same slope."]}, "run_times": {"this_property": ["r²SCAN+rVV10 relaxation in a fixed cell, 5 runs (8 atoms, 147 k-points): from 10 s to 24 s (both of those: 1 step) on 16 vCPUs (AMD EPYC), summing to 88 s.", "r²SCAN+rVV10 single point with band energies, 3 runs (8 atoms, 32 k-points, bands at 31 k-points): 17 to 19 s each on 4 vCPUs (AMD EPYC), summing to 54 s.", "Together these used 27 vCPU-minutes."]}}